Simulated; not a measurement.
{"formula": "Sr3TiO5", "space_group": "I4/mcm", "property": "electronic permittivity and Born charges", "method": {"name": "HSE06 perturbation theory, with the ions held, on the structure from r²SCAN", "program": "dft", "known_error": "In our tests of HSE06 on 19 crystals without moments, the electronic permittivity was typically 2% from the measured one, and at worst 35% too low."}, "notes": ["The indices and the reflectance, at normal incidence, hold well below the gap and above the vibrations, and the polarisability is by Clausius and Mossotti's relation. A single permittivity is a mean over directions, and the single index and the reflectance follow from the mean electronic permittivity. The principal indices are listed lowest first, and the birefringence is their spread.", "Tensors have x along a and y in the plane of a and b, and a Born tensor is that of the atom at its site's listed position, with a row for each direction of the field. An element's sites are numbered in the structure's order.", "The remaining notes are on the crystal's structure and ground state.", "In a wide-gap oxide of Ti, V, Nb, Ta, Mo or W, the gap in r²SCAN is typically 0 to 15% below the measured edge of absorption, by our tests."], "caution": "Some of these results are doubtful; see the notes after them.", "structure": {"cell": {"a": 6.897, "c": 11.448}, "sites": [["Sr", "4a", 0, 0, 0.25], ["Sr", "8h", 0.1791, 0.6791, 0], ["Ti", "4b", 0, 0.5, 0.25], ["O", "4c", 0, 0, 0], ["O", "16l", 0.1453, 0.6453, 0.3474]], "relaxed_in": "r²SCAN", "starting_structure": "a calculated one from the Alexandria database"}, "values": {"electronic_permittivity": 3.51, "refractive_index": 1.87, "principal_refractive_indices": [1.861, 1.861, 1.9], "birefringence": 0.039, "reflectance_below_the_gap": 0.093, "electronic_polarisability_Å3_per_formula_unit": 14.8, "electronic_permittivity_tensor": [[3.46, 0, 0], [0, 3.46, 0], [0, 0, 3.61]], "born_charges_e": [{"site": "Sr1", "mean": 2.47, "tensor": [[2.53, 0, 0], [0, 2.53, 0], [0, 0, 2.37]]}, {"site": "Sr2", "mean": 2.56, "tensor": [[2.53, 0.02, 0], [0.02, 2.53, 0], [0, 0, 2.62]]}, {"site": "Ti", "mean": 3.4, "tensor": [[3.16, 0, 0], [0, 3.16, 0], [0, 0, 3.87]]}, {"site": "O1", "mean": -2.43, "tensor": [[-2.49, 0.27, 0], [-0.27, -2.49, 0], [0, 0, -2.31]]}, {"site": "O2", "mean": -2.14, "tensor": [[-2.07, -0.49, -0.58], [-0.49, -2.07, -0.58], [-0.71, -0.71, -2.29]]}]}, "ground_state": {"method": "r²SCAN", "program": "dft", "energy_above_hull_meV_per_atom": 64, "magnetic_order": "none"}, "notes_on_the_results": {"notes": ["The structure's stability wasn't tested in HSE06. In r²SCAN a vibration at Γ is imaginary, at 80i cm⁻¹."]}, "run_times": {"this_property": ["HSE06 single point (18 atoms, 16 k-points): 13 s on 16 vCPUs (AMD EPYC).", "HSE06 DFPT permittivity and Born charges with their ground state (18 atoms, 16 k-points): 2.7 min on 16 vCPUs (AMD EPYC).", "Together these used 47 vCPU-minutes."]}}